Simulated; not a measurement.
{"formula": "Mg2TaNi3Bi3", "space_group": "Cc", "property": "refractive index and optical absorption", "method": {"name": "r²SCAN with spin–orbit coupling, by independent particles, with the shift that would give HSE06's gap without the coupling, and without excitons, local fields or phonons", "program": "dft", "known_error": "In our tests it missed 15 measured gaps of compounds of Tl, Pb or Bi by 0.4 eV on average, mostly too low, and eight refractive indices were 4% too high."}, "notes": ["Each transition is smeared by 0.1 eV, which limits how well an onset is placed.", "The onsets share the error of HSE06's gap. In our tests on eight compounds of Cr, Fe, Co or Ni without moments, HSE06's gap was always wider than the measured one, by 0.5 to 2.3 eV, about as much as it lay above plain r²SCAN's.", "The remaining notes are on the crystal's structure and ground state.", "Without spin–orbit coupling, the gap in r²SCAN of a compound of Pb, Bi or Po can be far wider than the real one, as it is in PbTe and Bi₂Te₃."], "caution": "Some of these results are doubtful; see the notes after them.", "values": {"refractive_index_at_long_wavelengths": 5.24, "electronic_permittivity": 27.4, "refractive_index_at_589_nm": 4.19, "refractive_index_at_589_nm_by_polarisation": {"along b": 4.12, "at 45° from c": 4.29, "at 26° from a": 4.18}, "birefringence_at_long_wavelengths": 0.108, "birefringence_at_589_nm": 0.173, "abbe_number": null, "onset_of_direct_absorption_at_1_per_μm_eV": 0.59, "onset_above_band_gap_eV": 0.17, "onset_of_direct_absorption_at_10_per_μm_eV": 0.78, "direct_absorption_at_589_nm_per_μm": 45, "efficiency_of_an_ideal_solar_cell_0.5_μm_thick_by_direct_absorption_percent": 9.6}, "structure": {"cell": {"a": 7.55, "b": 13.057, "c": 7.527, "beta": 109.44}, "sites": [["Mg", "4a", 0, 0.0835, 0], ["Mg", "4a", 0.0088, 0.2519, 0.5007], ["Ta", "4a", 0.0096, 0.4179, 0.0068], ["Ni", "4a", 0.3593, 0.4164, 0.1212], ["Ni", "4a", 0.3896, 0.2378, 0.621], ["Ni", "4a", 0.3951, 0.0735, 0.142], ["Bi", "4a", 0.2473, 0.0837, 0.7575], ["Bi", "4a", 0.2588, 0.246, 0.2505], ["Bi", "4a", 0.2628, 0.4115, 0.7505]], "relaxed_in": "r²SCAN", "starting_structure": "a calculated one from the Open Quantum Materials Database"}, "ground_state": {"method": "r²SCAN", "program": "dft", "energy_above_hull_meV_per_atom": 95, "magnetic_order": "none"}, "notes_on_the_results": {"notes": ["Every transition is moved up by 0.15 eV, which without the coupling would make the least direct gap 0.60 eV, as in HSE06. The coupling narrows r²SCAN's least direct gap by 0.01 eV, to 0.44 eV, which the shift makes 0.59 eV. It leaves r²SCAN's band gap as it is, so the band gap is taken as the 0.42 eV in HSE06.", "Up to 8 eV, the mean ε₂, smoothed by 0.1 eV, has a peak of 21 at 1.3 eV.", "Light of 589 nm lies above the direct gap, so the index there is the real part of a complex one, which we haven't tested and which can change fast with the wavelength. The mean index doesn't rise from 656 nm to 486, where it is 4.33 and 4.05, so it has no Abbe number.", "Sunlight (AM1.5G) offers 66.9 mA/cm² above the band gap of 0.41 eV, of which a film 500 nm thick on a mirror, with no reflection at its front, absorbs 62.5 by direct transitions. With only the radiative loss of a perfect absorber with that gap, a film's efficiency would be 9.6%.", "Without the coupling, by the same functional and shift, absorption would reach 1 per μm at 0.60 eV, which is 0.18 eV above its band gap of 0.42 eV; at 589 nm the absorption would be 50 per μm and the index 4.32; a film's efficiency would be 9.6%.", "The coupling could be strong enough here to have inverted the bands, which this crystal's symmetry wouldn't show. If it has, this isn't an ordinary insulator's spectrum.", "The remaining notes are on the crystal's structure and ground state.", "The ground state's band edges weren't searched for again with spin–orbit coupling, so its gap with that may be too wide."]}, "run_times": {"this_property": ["r²SCAN single point (18 atoms, 3×3×3 k-mesh): 28 s on 4 vCPUs (Intel Xeon).", "HSE06 single point with band energies, 2 runs (18 atoms, 36 k-points): 2.1 min (bands at 5 k-points) and 2.6 min (bands at 7 k-points) on 16 vCPUs (Intel Xeon).", "r²SCAN+SOC single point with band energies (18 atoms, 36 k-points, with a search for the band edges over many further k-points): 53 s on 16 vCPUs (Intel Xeon).", "r²SCAN+SOC ground state and band symmetries (18 atoms, 4×4×4 k-mesh): 7.7 min on 16 vCPUs (Intel Xeon).", "r²SCAN+SOC single point with independent-particle optics (18 atoms, 80 k-points, 640-point k-mesh for the optics, 480 bands): 34 min on 16 vCPUs (Intel Xeon).", "r²SCAN single point with independent-particle optics, 2 runs (18 atoms, 240 bands): 59 s (96 k-points, 24-point k-mesh for the optics, k·p interpolation between the k-points) and 4.1 min (80 k-points, 640-point k-mesh for the optics) on 16 vCPUs (Intel Xeon).", "Together these used 14 vCPU-hours."]}}